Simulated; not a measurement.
{"formula": "CuAg2Zn", "space_group": "Imm2", "property": "orbital make-up of the electronic states", "method": {"name": "r²SCAN, with Löwdin's projections of the states", "program": "our DFT code", "known_error": "In our tests on 61 crystals, our DFT code and VASP agreed within 0.05 eV on a centre and 1 point on a share nine times in ten, but another choice of orbitals often changes a share by 10 to 60% of itself, and typically moves a centre by 0.1 eV, or by 0.3 for an early metal's d and 0.7 for a metal's p."}, "notes": ["Our DFT code projects the states on free atoms' orbitals, made orthogonal by Löwdin's method, and our own script averages over energy, so counts and shares are approximate.", "A shell's centre is the mean energy of the middle 80% of its filled states, over all its element's atoms, and its marks are the means around their 10% and 90% points. Its count includes its share of the bonds, so a formally empty shell has one too.", "In our tests against measurement (in arXiv:1505.05245 and arXiv:2007.11150), r²SCAN put the d states of Zn and Cd 1.6 to 3.2 eV too high.", "Energies are from the Fermi level, and states are counted down to −12 eV, or −17 for Zn 3d. A shell may have gaps between its marks, so its centre is a mean and needn't be a level. Weight in a distant band can pull a mark far out, and the centre too.", "Densities of states are of both spins, and are converged to about 5%, except beside narrow peaks and in dips. Those at the Fermi level are averaged over about 0.1 eV, so beside a steep edge they take in its tail."], "caution": "Some of these results are doubtful; see the notes after them.", "structure": {"cell": {"a": 3.052, "b": 4.417, "c": 8.84}, "sites": [["Cu", "2a", 0, 0, 0], ["Ag", "2a", 0, 0, 0.4739], ["Ag", "2b", 0, 0.5, 0.2484], ["Zn", "2b", 0, 0.5, 0.7206]], "relaxed_in": "r²SCAN", "starting_structure": "a calculated one from the Alexandria database"}, "values": {"filled_shells": {"Cu 3d": {"electrons_per_atom": 9.8, "centre_eV": -2.78, "lower_mark_eV": -4.2, "upper_mark_eV": -2.2}, "Ag 4d": {"electrons_per_atom": 9.9, "centre_eV": -5.18, "lower_mark_eV": -6.4, "upper_mark_eV": -3.7}, "Zn 3d": {"electrons_per_atom": 10.0, "centre_eV": -7.75, "lower_mark_eV": -8.0, "upper_mark_eV": -6.9}}, "states_at_the_fermi_level_per_eV_per_atom": 0.25, "mean_states_per_eV_per_atom_in_ranges_from_the_fermi_level": {"−1.5 to 0 eV": 0.29, "−0.3 to 0 eV": 0.24, "0 to 0.3 eV": 0.27, "0 to 1.5 eV": 0.24}, "shares_at_the_fermi_level_percent": {"Ag 4d": 8, "Cu 3d": 8, "Zn 3d": 1, "the rest": 84}, "states_at_the_fermi_level_per_eV_per_atom_of_its_element": {"Cu 3d": 0.077, "Ag 4d": 0.039, "Zn 3d": 0.005}}, "ground_state": {"method": "r²SCAN", "program": "our DFT code", "energy_above_hull_meV_per_atom": 77, "magnetic_order": "none"}, "notes_on_the_results": {"notes": ["Within 1.5 eV of the Fermi level the density of states, per eV and atom and averaged over about 0.1 eV, is highest (0.32) at −1.10 eV. Within 1.5 eV of the Fermi level it is lowest (0.21) at the upper end of that range.", "The rest of the states lies in shells that aren't named, such as most elements' outer s, or in no orbital, as between the atoms. At the Fermi level it is so large that the named shells are a poor description. Most metals' empty p shells aren't projected on, so their neighbours' counts and shares take in part of that weight."]}, "run_times": {"this_property": ["Our DFT code, r²SCAN single point with density of states (4 atoms, 12×12×12 k-mesh, 23×23×23 k-mesh for the density of states): 54 s on 16 vCPUs (Intel Xeon)."]}}